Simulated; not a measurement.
{"formula": "Mn8N", "space_group": "I4/mmm", "property": "surface energy and work function", "of": {"face": "(1 0 1)", "termination": "half a plane of N, with 3 Mn at 1.07 Å beneath it as cut"}, "method": {"name": "r²SCAN on a slab", "program": "dft", "known_error": "In our r²SCAN tests on four faces of Fe and Ni, work functions were 0.25 to 1.0 eV too low, and Fe's mean surface energy matched measurement; other magnets' are untested."}, "notes": ["The slab was started in the crystal's magnetic order, and no other was tried at the face.", "The surface stress is rough: in our test on one face of a metal, it went from 0.8 to 1.9 N/m with the mesh and the thickness.", "The moments are sizes, for each element's outermost atoms, however deep those lie. Each is within a sphere whose radius is about 0.4 of its atom's shortest bond, so a change in that bond at the face changes the value by that alone.", "The cut leaves half of one plane on each side, and a face that ends in a whole plane can have very different values.", "The cut breaks 43.8 Mn–Mn (2.71 to 3.08 Å) and 10.9 Mn–N (1.94 to 2.05 Å) bonds per nm², for the two new faces together.", "The slab is bare and stoichiometric. A learned potential (PET-OMat) chose its cut and starting positions, from which r²SCAN relaxed it. A reconstruction may have been missed, and no other thickness was tried.", "The remaining notes are on the crystal's structure and ground state.", "r²SCAN can give a metal moments that are too large, or that the real one lacks, and can choose the wrong order.", "r²SCAN's large moments on Mn made several metals' volumes over 5% too large in our tests."], "caution": "Some of these results are doubtful; see the notes after them.", "values": {"surface_energy_J_per_m2": 1.38, "work_function_eV": 4.17, "tensile_surface_stress_averaged_over_directions_N_per_m": 0.8, "outer_atoms_move_out_from_slab_middle_A": {"N": -1.03}, "moment_within_spheres_of_topmost_atoms_μB": {"Mn": {"least": 3.18, "greatest": 4}}, "their_moment_within_spheres_in_the_crystal_μB": {"Mn": {"least": 3.29, "greatest": 3.97}}}, "structure": {"cell": {"a": 6.128, "c": 6.517}, "sites": [["Mn", "4d", 0, 0.5, 0.25], ["Mn", "4e", 0, 0, 0.2977], ["Mn", "8h", 0.2362, 0.2362, 0], ["N", "2a", 0, 0, 0]], "relaxed_in": "r²SCAN", "starting_structure": "a guess, made by putting other elements into another crystal's structure, and relaxing or resizing it with learned potentials", "slab": {"atoms": 54, "thickness_A": 13.4, "surface_cell": {"a": 5.42, "b": 10.22, "gamma": 98.5}}}, "ground_state": {"method": "r²SCAN", "program": "dft", "energy_above_hull_meV_per_atom": 14, "magnetic_order": "ferrimagnetic"}, "notes_on_the_results": {"notes": ["Relaxing forms new Mn–N bonds of 2.04 Å in place of severed ones.", "It moves N atoms by up to 1.3 Å, so the values are of a face that has rearranged, and may no longer end as it was cut.", "Another cut of this face gives 1.45 J/m², as the mean of its two sides.", "The remaining notes are on the crystal's structure and ground state.", "The crystal's relaxation moved far from the starting structure.", "The crystal's relaxation began in space group Fm-3m with 9 atoms in the primitive cell, and didn't keep that symmetry.", "Against the structure on which the magnetic orders were first compared, the lowest one's relaxation strains the crystal by up to 17.3% and shifts atoms by up to 0.35 Å."]}, "run_times": {"this_property": ["The learned potential PET-OMat, first guess at the structure, which DFT may not use (9 atoms): 9 s on 4 vCPUs (AMD EPYC).", "The learned potential PET-OMat, screening and relaxations of candidate slabs, 3 runs (at most 96 atoms): from 45 s (1 face) to 2.4 min (12 faces) on 16 vCPUs (AMD EPYC), summing to 4.1 min.", "r²SCAN relaxation in a fixed cell, 4 runs (spin-polarised, cell with vacuum): from 1.7 min (36 atoms, 49 k-points, 6 steps) to 10 min (54 atoms, 28 k-points, 12 steps) on 16 vCPUs (Intel Xeon), summing to 19 min.", "r²SCAN single point, 8 runs (spin-polarised): from 39 s (9 atoms, 1,500 k-points) to 4.5 min (54 atoms, 60 k-points, cell with vacuum) on 16 vCPUs (Intel Xeon), summing to 17 min.", "Together these used 11 vCPU-hours.", "These runs were for 4 cuts of its faces together."]}}